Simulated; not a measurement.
{"formula": "La4SnGeN", "space_group": "Cmcm", "property": "Mössbauer parameters", "of": {"nucleus": "119Sn"}, "method": {"name": "r²SCAN", "program": "dft", "known_error": "In our tests its isomer shifts missed 27 measured ones by 0.12 mm/s on average, and its splittings were typically a quarter off, and too large for tin(II)."}, "notes": ["The parameters are for atoms at rest. Velocities are for the γ ray of 23.87 keV. The splitting has the sign of eQVzz, for the excited level's tabulated quadrupole moment Q of −132 mb (Stone, IAEA, INDC(NDS)-0833, 2021).", "The hyperfine field rests on the calculated magnetic order, leaves out its orbital and dipolar parts, and isn't given as a value. At Sb in Pd₂MnSb it was 15% too large (Phys. Rev. C 13, OSTI 7362589).", "The isomer shift is against CaSnO₃ or SnO₂, from the density at the nucleus by a straight line that is fitted to the measured shifts of 27 sites. How well it ranks similar crystals hasn't been tested.", "Spin–orbit coupling is left out, which can move the gradients at and beside Sn. In our tests it moved some heavy elements' by next to nothing, and Bi's in Bi₂Se₃ by over half.", "The gradients are those of the magnetic state, whose order, uneven filling of the orbitals or slight distortion can give a site a gradient or an asymmetry that the structure's symmetry forbids."], "caution": "The crystal's structure or ground state is in some doubt; see the notes after the results.", "structure": {"cell": {"a": 6.922, "b": 17.011, "c": 6.948}, "sites": [["La", "4c", 0, 0.0661, 0.25], ["La", "4c", 0, 0.4157, 0.25], ["La", "8d", 0.25, 0.25, 0], ["Sn", "4c", 0, 0.6096, 0.25], ["Ge", "4c", 0, 0.8855, 0.25], ["N", "4c", 0, 0.2722, 0.25]], "relaxed_in": "r²SCAN", "starting_structure": "a calculated one from the Alexandria database"}, "values": {"sites": {"Sn": {"isomer_shift_mm_per_s": 1.84, "quadrupole_splitting_mm_per_s": 0.48, "Vzz_1e21_V_per_m2": -5.49, "asymmetry": 0.54, "Vzz_axis": "along b (towards a neighbouring La)", "contact_hyperfine_field_T": null}}}, "ground_state": {"method": "r²SCAN", "program": "dft", "energy_above_hull_meV_per_atom": 66, "magnetic_order": "ferromagnetic", "kind_of_order_is_decided_in_this_method": false}, "notes_on_the_results": {"notes": ["At Sn the calculation gives a contact hyperfine field of −0.4 T, counted as positive along the crystal's net spin moment.", "By Löwdin's projections, Sn's valence shell holds 1.40 s and 3.30 p electrons, of which the p orbital along the axis of Vzz holds 1.12 electrons, and the two across it 1.09 each on average. These counts move charge from anions to cations, so they compare only between sites with like neighbours, and to about 0.03 electron. In our tests an imbalance of under 0.2 electron followed the gradient poorly. In a few test crystals an s electron was worth about +3.6 mm/s of shift, and a p electron −0.4.", "The remaining notes are on the crystal's structure and ground state.", "The magnetic order is undecided, since a rougher run with opposed spins, which are slight within the atomic spheres, ended near or below parallel spins and wasn't followed up. DFT often gives a metal weak moments that the real one lacks, so this one's may not be real."]}, "run_times": {"this_property": ["r²SCAN single point with electric field gradients, 2 runs (14 atoms, spin-polarised): 27 s (200 k-points) and 82 s (480 k-points) on 16 vCPUs (AMD EPYC).", "r²SCAN single point (14 atoms, 200 k-points, spin-polarised): 59 s on 16 vCPUs (AMD EPYC).", "Together these used 45 vCPU-minutes."]}}